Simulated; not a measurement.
{"formula": "Cs2IrCl5F", "space_group": "I4mm", "property": "magnetic ground state among collinear orders", "method": {"name": "r²SCAN+rVV10", "program": "The DFT code, and the DFT code for spin–orbit coupling, in r²SCAN's locally collinear form", "known_error": "On insulators without a U in our tests, it told rightly whether a magnet has a net moment or is an antiferromagnet in 124 of 135, missed measured ordered moments by 0.4 μB on average, and gave an order to 9 of 22 that really have none. Its competing phases and elements may have used any of our builds. Put on one zero, their energies agreed within 0.13 meV per atom in nine of ten, but about one magnetic run in fifty ended in another state."}, "notes": ["The moments are spins alone, and a site's is that within a sphere whose radius is about 0.4 of its atom's shortest bond. That holds only a third to three quarters of a 4d or 5d ion's spin.", "A label such as Cl1 counts that element's sites, in the structure's order.", "The values with spin–orbit coupling rest on a further run, with no atom moved and the spins started along c. All the others leave it out.", "Without a U, the gap in r²SCAN+rVV10 of a compound with moments on an open d shell can be several times too narrow.", "The magnetic orders were compared without spin–orbit coupling, which is strong on Ir, and can change which is lowest."], "caution": "Some of these results are doubtful; see the notes after them.", "structure": {"cell": {"a": 7.073, "c": 10.058}, "sites": [["Cs", "4b", 0, 0.5, 0], ["Ir", "2a", 0, 0, 0.2462], ["Cl", "2a", 0, 0, 0.0176], ["Cl", "8c", 0.2335, 0.2335, 0.251], ["F", "2a", 0, 0, 0.4404]], "relaxed_in": "r²SCAN+rVV10", "starting_structure": "a calculated one from the Alexandria database"}, "values": {"magnetic_order": "ferromagnetic", "kind_of_order_is_decided_in_this_method": null, "net_moment_μB_per_formula_unit": 1.0, "magnetisation_T": 0.046, "site_moments_μB": {"Ir": 0.47, "Cl1": 0.06, "F": 0.07}, "with_spin_orbit": {"sizes_of_spin_moments_μB": {"Ir": 0.24}, "net_spin_moment_μB_per_formula_unit": 0.53}, "without_it_on_the_same_k_points": {"sizes_of_spin_moments_μB": {"Ir": 0.47}, "net_spin_moment_μB_per_formula_unit": 1.0}, "list_of_orders": [{"order": "parallel spins", "energy_meV_per_magnetic_atom": 0}, {"order": "spins opposed in all of the Ir–Ir pairs at 7.07 Å and half at 7.09 Å", "energy_meV_per_magnetic_atom": 1.0}, {"order": "spins opposed in half of the Ir–Ir pairs at 7.07 Å and half at 7.09 Å", "energy_meV_per_magnetic_atom": 1.1}, {"order": "spins opposed in none of the Ir–Ir pairs at 7.07 Å and all at 7.09 Å", "energy_meV_per_magnetic_atom": 2.7}]}, "ground_state": {"method": "r²SCAN+rVV10", "program": "The DFT code, and the DFT code for spin–orbit coupling, in r²SCAN's locally collinear form", "energy_above_hull_meV_per_atom": 13}, "notes_on_the_results": {"notes": ["By their coarse meshes of k-points, the list's energies can be several meV off.", "The runs in the list of orders may have filled the orbitals otherwise than the ground state, in which case their energies don't measure only the coupling of its spins.", "This is the lowest state found from 12 collinear starts. The list's distances and energies, per Ir, are from rougher runs with fewer k-points, on one structure close to the final one. With the two compared states relaxed and with the full k-points, the best other state (spins opposed in 3/4 of the pairs at 7.07 Å and half at 7.09 Å) lies 1.0 meV per Ir higher.", "Parallel spins gain 59 meV per Ir on leaving the crystal's symmetry, under which the electrons share a degenerate level's orbitals equally. That comes from filling some of those orbitals rather than others, together with the distortion, and mostly from the filling if the atoms hardly move.", "The two runs' gaps are 0.46 eV with the coupling and 0.27 eV without it, and the gap that is given adds that change to the ground state's own.", "With spin–orbit coupling, Ir's spin density can point many ways within each atom, and r²SCAN has no unique form for that. The run with it takes the locally collinear form, which follows the spin's direction at each point. The gap and Ir's spin can depend strongly on that choice, and on the code. The projected form, which is the DFT code's default and takes only the spin along one axis, tends to give narrower gaps, and the multicollinear form wider ones. None is known to be the most accurate.", "The integral of the spin density's size, whatever its direction, is 1.10 μB per formula unit with the coupling and 1.12 without it."]}}